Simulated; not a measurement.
{"formula": "SrSn2Te3", "space_group": "Immm", "property": "effective masses", "method": {"name": "r²SCAN+rVV10 without spin–orbit coupling or phonons, as the bare bands' conductivity masses, averaged over each edge's carriers at 300 K", "program": "The DFT code and BoltzTraP2 26.3.1", "known_error": "In our tests against HSE06 with spin–orbit coupling, r²SCAN's mean masses were 8% off for the electrons of 12 semiconductors and 13% off for the holes of nine, which were mostly too light."}, "notes": ["A carrier's mass is the harmonic mean over directions.", "The distance to the next band is the least at one k-point, among the states within 0.1 eV of the edge.", "Spin–orbit coupling on its heavy atoms can change the masses markedly.", "Coordinates of k are in the reciprocal axes of the conventional cell.", "The remaining notes are on the crystal's structure and ground state.", "Without spin–orbit coupling, a narrow gap in r²SCAN+rVV10 of a compound of Sb, Te, Hg or Tl can be too wide as well as too narrow.", "With spin–orbit coupling a gap in r²SCAN+rVV10 is usually too narrow, so it needn't be nearer the real one than the gap without."], "structure": {"cell": {"a": 4.565, "b": 6.447, "c": 13.784}, "sites": [["Sr", "2a", 0, 0, 0], ["Sn", "4i", 0, 0, 0.3347], ["Te", "2d", 0.5, 0, 0.5], ["Te", "4j", 0.5, 0, 0.1741]], "relaxed_in": "r²SCAN+rVV10", "starting_structure": "a calculated one from the Alexandria database"}, "values": {"electron_mass_mₑ": 0.14, "electron_masses_by_direction_mₑ": {"along b": 0.051, "along a": 0.74, "along c": 2.0}, "electron_density_of_states_mass_mₑ": 0.73, "effective_density_of_conduction_states_at_300_K_per_cm3": 1.6e+19, "conduction_bottom_at": "zone-boundary point k = (0.5, 0.5, 0)", "distance_to_the_next_conduction_band_eV": 0.14, "hole_mass_mₑ": 0.16, "hole_masses_by_direction_mₑ": {"along b": 0.083, "along a": 0.25, "along c": 0.38}, "hole_density_of_states_mass_mₑ": 0.29, "effective_density_of_valence_states_at_300_K_per_cm3": 3.9e+18, "valence_top_at": "near k = (0, 0.58, 0)", "distance_to_the_next_valence_band_eV": 1.19}, "ground_state": {"method": "r²SCAN+rVV10", "program": "dft", "energy_above_hull_meV_per_atom": 41, "magnetic_order": "none"}, "run_times": {"this_property": ["r²SCAN+rVV10 single point with band energies (6 atoms, 135 k-points, bands at 50 k-points): 19 s on 4 vCPUs (AMD EPYC).", "r²SCAN+rVV10 single point with band energies, 5 runs (6 atoms, 135 k-points): from 9 s (bands at 259 k-points) to 13 s (bands at 254 k-points) on 16 vCPUs (AMD EPYC), summing to 53 s.", "BoltzTraP2, band interpolation and Boltzmann transport (6 atoms, 4 bands, 779 irreducible k-points): 22 s on 4 vCPUs (AMD EPYC).", "Together these used 17 vCPU-minutes."]}}